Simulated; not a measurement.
{"formula": "LiTaO3", "space_group": "R3c", "property": "the gap, split-off energies, and Rashba and valley splittings of an insulator", "method": {"name": "a study of the band edges with spin–orbit coupling, starting from the crystal as relaxed in r²SCAN", "program": "dft", "settings": {"functional": "r2SCAN"}, "run_in": "r²SCAN with spin–orbit coupling", "as_run": ["The DFT code calculated the crystal again in r²SCAN with spin–orbit coupling, self-consistently and with no atom moved."], "in_general": "The DFT code finds the band edges self-consistently with spin–orbit coupling, on the ground state's structure. A Rashba or other linear coefficient is half the slope at which the spins' branches part, from where time reversal joins them. In r²SCAN, split-off energies lie typically 5% under the measurements in Carrier and Wei (arXiv:cond-mat/0403409). One giant Rashba splitting matches Sakano's photoemission (arXiv:1205.3005). The gaps are too narrow. The DFT code gives the levels and spins. Our own scripts take their differences and slopes, and take the crystal field out of a split-off energy by Hopfield's model."}, "notes": ["The DFT code calculated the crystal again in r²SCAN with spin–orbit coupling, self-consistently and with no atom moved."], "structure": {"cell": {"a": 5.136, "c": 13.8}, "sites": [["Li", "6a", 0, 0, 0], ["Ta", "6a", 0, 0, 0.2168], ["O", "18b", 0.0471, 0.3437, 0.2856]], "relaxed_in": "r²SCAN", "starting_structure": "a measured one from the Crystallography Open Database"}, "values": {"band_gap_with_spin–orbit_coupling_in_r²SCAN_in_eV": 4.24, "split-off_energy_of_the_valence_edge_in_r²SCAN_in_eV": null, "spin_splitting_at_the_valence_edge_in_r²SCAN_in_meV": 2, "linear_coefficient_of_the_valence_edge's_spin_splitting_in_r²SCAN_in_eV_Å": null, "share_of_Rashba's_pattern_in_the_valence_edge's_spins_in_r²SCAN_in_%": null, "share_of_the_valence_edge's_spins_on_one_axis_in_r²SCAN_in_%": null, "overall_share_of_the_valence_edge's_spins_on_one_axis_in_r²SCAN_in_%": null, "split-off_energy_of_the_conduction_edge_in_r²SCAN_in_eV": null, "spin_splitting_at_the_conduction_edge_in_r²SCAN_in_meV": 28, "linear_coefficient_of_the_conduction_edge's_spin_splitting_in_r²SCAN_in_eV_Å": 0.31, "share_of_Rashba's_pattern_in_the_conduction_edge's_spins_in_r²SCAN_in_%": 0, "share_of_the_conduction_edge's_spins_on_one_axis_in_r²SCAN_in_%": null, "overall_share_of_the_conduction_edge's_spins_on_one_axis_in_r²SCAN_in_%": null, "valley_splitting_of_the_valence_edge_in_r²SCAN_in_meV": 2}, "notes_on_the_results": {"notes": ["Band gap with the coupling: 4.24 eV, indirect, from a point near k = (0, 0, 0.5) to a point near k = (0, 0.05, 0.08), against 4.36 eV without it. At the conduction edge's k-point the direct gap is only 36 meV wider. Here k is in the reciprocal axes of the conventional cell.", "Without the coupling, the conduction edge at Γ has three levels within 339 meV. With it, the second pair of levels there lies 113 meV higher than the first, and the third 533 meV higher. The closest fit to one threefold level has a split-off energy of 349 meV, with the reverse of the coupling's sign in p orbitals. That doesn't count as a value, since levels so far apart may be unrelated, and fit by chance.", "Without the coupling, the valence edge isn't a threefold level that lies clear of the other bands, so it gets no split-off energy.", "Spins at the valence edge: the band's two branches lie 1.7 meV apart. The edge is a valley away from the k-points at which time reversal makes them meet, so it has no linear coefficient.", "Spins at the conduction edge: the band's two branches lie 28 meV apart. The edge lies 0.077 Å⁻¹ from Γ, where time reversal makes them meet, and 2.5 meV lower than the band there. Near Γ they part by 2αk, with a linear coefficient α of 0.31 eV Å along [0 0 1] and next to nothing across it. The edge's offset is partly in a direction with less splitting, and parts the levels only as 0.035 Å⁻¹ would at the largest α. The two branches carry next to no spin."]}, "run_times": {"this_calculation": ["r²SCAN+SOC single point with band energies (10 atoms, 108 k-points, with a search for the band edges over many further k-points): 10 s on 16 vCPUs (Intel Xeon)."]}}